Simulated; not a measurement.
{"material": "amorphous SiO₂/largely crystalline HfO₂ with an oxide layer of 50% Ac and 50% Sn", "family": "dipole layers between amorphous silica and largely crystalline hafnia", "design": {"dopant": "Ac", "codopant": "Sn", "share": 50}, "added_cations_1e14_per_cm2": {"Ac": 3.63, "Sn": 3.63}, "method": "Learned potentials made this structure. NEP89 quenched the two films, and PET-MAD relaxed them, and then, with every mass set to 25 u, melted the middle of the stack at 5000 K, held it at 3200 K for 4.5 ps, cooled it to 1400 K in 9 ps and then to 100 K, and relaxed it. r²SCAN at 500 eV (PAW, Γ point, dipole correction) then relaxed it for up to 12 steps, towards 0.12 eV/Å. Atoms tagged 0 stayed where the potentials put them, and those tagged 2 moved as one body. The undoped stacks' and crystalline oxides' values were calculated beforehand in the DFT code, with the same PAW files. A threshold shift is the vacuum step of a blank, which is the same stack with a layer of HfO₂, less this stack's.", "check_against_measurements": "This method missed its check: for six elements, differences between mean shifts were 0.32 V off, where 0.25 was allowed and predicting no change gives 0.44. That supports a large change's direction, and not its size. The other quantities are unchecked. No measured shift was compared for Ac. No measured shift was compared for Sn.", "limits": "There is no silicon channel, gate metal or fixed charge, and the layer was put at the interface by hand. The potentials have no explicit long-range electrostatics. PET-MAD's energies favour large dipoles more than r²SCAN's do, so it probably exaggerates differences between layers. The slab's free faces can set its gap. The melt's height is fixed by an assumed volume for each oxide, which the added thickness mostly repeats.", "note": "This is one small glass. Its step scatters from glass to glass by 0.6 to 1.2 V, depending on the layer, so only the mean of many is a prediction. A state's shares are as the DFT code divides it among the atoms, and another division would give other shares.", "zero_of_the_shifts": "The blank only adds HfO₂ to HfO₂, which should shift nothing, yet its vacuum step lies 0.26 ± 0.05 V from that of the stack with no layer, for an unknown cause. So the zero of these shifts is unsure by about that much, and those from the blank were mostly more negative than the measured ones.", "threshold_shift_of_all_cells_V": {"mean": -0.503, "standard_error": 0.077, "cells": 111, "mean_from_the_stack_with_no_layer": -0.244}, "r2SCAN": {"vacuum_step_hafnia_less_silica_eV": -0.838, "slab_gap_eV": 1.883, "highest_filled_state_shares": {"O": 0.94, "Si": 0.01, "Hf": 0.04, "Ac": 0.01, "Sn": 0.0}, "lowest_empty_state_shares": {"O": 0.57, "Si": 0.03, "Hf": 0.02, "Ac": 0.02, "Sn": 0.36}, "threshold_shift_V": -0.682, "largest_force_left_eV_per_angstrom": 0.981, "dopants": {"Ac": {"effective_coordination_number": 7.09, "oxygen_bond_angstrom": 2.597, "share_of_its_oxygens_on_Si": 0.35, "share_of_its_oxygens_on_Hf": 0.65}, "Sn": {"effective_coordination_number": 4.37, "oxygen_bond_angstrom": 1.999, "share_of_its_oxygens_on_Si": 0.6, "share_of_its_oxygens_on_Hf": 0.27}}, "Si_O_Si_bridges": 41, "oxygens_on_one_Si": 14, "O_O_bonds": 0}, "structure_from_the_learned_potentials": {"cell_angstrom": [10.5, 10.5, 30.0], "elements": "O Si O Si O O O Si O O Si Si O O Si Si O Si O Si O O O O O O Si O O Si Si O Si O O O O O O O O O Si O Si Si Si Si O O O O O O O O Si Si O O O O Si Si O O Si O O O O Si O O Hf O Hf O O O O O O O Hf Hf O Hf O O O O O O O O O O O Hf O Hf O O O Hf Hf O Hf O Hf O O O O Hf O O O O O Hf Hf Hf O Hf O Hf O O O O O Hf Hf O Hf Hf Hf O Hf O Hf O Ac Ac O O O O Sn Sn O Ac O O O O Ac O Sn O O O Sn O", "tags": "1001101011100111000101100011100111001000000110010111100010001011001111101211211111111112221221112222222121112221222121212221111122212112222111221111111111111111111111", "positions_angstrom": [[5.301, 0.764, 12.078], [8.084, 5.656, 6.801], [2.458, 1.23, 7.997], [0.862, 1.456, 12.014], [4.22, 6.376, 10.17], [4.621, 7.228, 5.706], [2.553, 3.225, 10.001], [8.967, 0.831, 7.385], [3.798, 8.384, 12.029], [6.013, 8.148, 10.727], [3.018, 3.408, 11.538], [7.81, 8.662, 7.002], [7.625, 8.585, 8.636], [8.609, 6.838, 10.998], [2.395, 4.756, 13.91], [6.642, 9.244, 9.759], [8.011, 5.58, 8.429], [2.859, 3.557, 5.968], [8.404, 7.239, 6.474], [8.864, 7.23, 12.562], [5.014, 1.647, 7.444], [6.743, 8.439, 19.118], [10.013, 2.337, 11.731], [6.356, 9.006, 6.37], [0.539, 3.223, 8.166], [4.599, 8.04, 8.169], [5.791, 2.181, 11.447], [9.035, 4.408, 10.6], [5.356, 6.277, 12.588], [5.016, 5.669, 6.12], [3.93, 6.607, 8.596], [7.426, 10.293, 10.741], [1.239, 7.379, 9.451], [2.534, 4.773, 12.243], [9.648, 1.973, 6.437], [4.716, 5.544, 7.698], [1.205, 0.786, 10.542], [10.43, 6.488, 9.153], [6.643, 5.344, 6.036], [5.637, 10.237, 8.959], [2.336, 6.854, 8.353], [2.965, 3.714, 7.579], [6.07, 1.26, 8.591], [7.219, 2.866, 11.893], [4.874, 7.212, 11.418], [10.417, 3.417, 6.647], [4.815, 8.59, 6.64], [8.45, 10.108, 11.979], [9.85, 0.458, 8.68], [9.804, 9.784, 11.141], [8.284, 0.709, 13.131], [2.255, 2.227, 12.337], [1.663, 7.153, 10.967], [3.967, 4.629, 5.373], [7.546, 1.38, 7.943], [0.984, 8.976, 9.245], [8.054, 1.041, 14.749], [3.644, 0.997, 6.855], [3.87, 9.921, 6.425], [9.304, 4.615, 6.416], [4.632, 3.282, 11.805], [1.226, 3.705, 5.664], [9.028, 5.818, 9.755], [8.812, 3.423, 11.914], [8.76, 9.914, 6.597], [3.258, 1.998, 5.608], [0.192, 10.24, 9.842], [5.418, 8.942, 14.45], [5.872, 2.209, 9.843], [8.843, 4.06, 13.392], [8.139, 8.732, 12.809], [2.073, 2.758, 8.532], [3.399, 7.723, 18.835], [3.221, 9.12, 22.805], [7.458, 5.951, 17.268], [8.437, 7.653, 21.053], [1.468, 8.006, 23.091], [1.505, 7.524, 20.839], [8.206, 0.6, 19.712], [6.502, 3.09, 18.898], [5.082, 3.945, 16.829], [1.514, 2.319, 20.908], [4.883, 2.66, 21.018], [3.26, 2.557, 18.626], [3.323, 1.518, 20.383], [3.388, 6.475, 20.477], [0.202, 10.178, 19.65], [10.219, 0.093, 24.194], [8.468, 4.19, 24.62], [4.967, 4.19, 24.627], [0.459, 4.295, 16.893], [8.47, 1.384, 24.568], [1.471, 9.444, 24.617], [4.923, 7.927, 20.94], [5.778, 6.059, 18.38], [0.329, 4.834, 19.965], [10.218, 9.12, 22.804], [8.467, 9.442, 24.619], [4.968, 6.633, 24.57], [3.22, 5.34, 24.196], [10.216, 1.343, 22.609], [3.221, 0.089, 24.196], [1.466, 6.634, 24.562], [8.54, 2.722, 21.047], [1.465, 1.386, 24.566], [10.064, 1.451, 20.36], [10.047, 6.566, 20.331], [7.947, 10.084, 15.528], [6.719, 0.091, 24.196], [3.221, 3.87, 22.805], [8.467, 2.755, 23.094], [5.33, 0.615, 19.612], [6.715, 3.871, 22.806], [3.22, 1.343, 22.614], [4.969, 9.441, 24.623], [1.237, 3.776, 18.594], [6.713, 6.594, 22.614], [8.12, 4.574, 16.026], [6.716, 9.122, 22.804], [4.841, 9.585, 17.242], [10.218, 6.592, 22.609], [8.467, 8.006, 23.093], [6.717, 5.339, 24.198], [1.568, 8.849, 19.0], [5.106, 5.374, 20.631], [7.216, 8.137, 14.868], [3.732, 4.174, 14.543], [4.886, 9.246, 19.189], [1.471, 4.192, 24.619], [3.22, 6.593, 22.612], [4.972, 1.384, 24.572], [6.065, 6.652, 15.708], [8.47, 6.631, 24.563], [4.846, 4.224, 18.768], [6.684, 6.749, 20.305], [10.22, 3.868, 22.804], [4.969, 8.003, 23.095], [1.47, 2.754, 23.092], [10.22, 5.34, 24.193], [10.379, 7.693, 18.745], [6.797, 1.877, 20.38], [2.993, 10.12, 19.864], [4.968, 2.753, 23.096], [6.717, 1.345, 22.612], [6.082, 4.594, 14.183], [8.747, 9.46, 18.121], [1.813, 8.994, 17.057], [2.476, 9.1, 14.101], [0.024, 2.234, 18.666], [8.245, 7.642, 16.57], [1.828, 7.681, 12.821], [1.541, 0.383, 15.118], [1.008, 4.01, 14.239], [4.939, 1.575, 16.572], [6.678, 1.889, 14.937], [0.689, 0.419, 13.21], [7.951, 6.571, 13.728], [2.919, 5.078, 19.112], [3.715, 7.718, 16.193], [10.379, 7.364, 13.056], [9.833, 3.818, 15.28], [3.647, 0.834, 14.656], [2.368, 6.39, 14.247], [8.256, 5.934, 19.188], [4.267, 10.032, 13.281], [9.336, 1.866, 15.334]]}, "structure_after_r2SCAN": {"cell_angstrom": [10.5, 10.5, 30.0], "elements": "O Si O Si O O O Si O O Si Si O O Si Si O Si O Si O O O O O O Si O O Si Si O Si O O O O O O O O O Si O Si Si Si Si O O O O O O O O Si Si O O O O Si Si O O Si O O O O Si O O Hf O Hf O O O O O O O Hf Hf O Hf O O O O O O O O O O O Hf O Hf O O O Hf Hf O Hf O Hf O O O O Hf O O O O O Hf Hf Hf O Hf O Hf O O O O O Hf Hf O Hf Hf Hf O Hf O Hf O Ac Ac O O O O Sn Sn O Ac O O O O Ac O Sn O O O Sn O", "tags": "1001101011100111000101100011100111001000000110010111100010001011001111101211211111111112221221112222222121112221222121212221111122212112222111221111111111111111111111", "positions_angstrom": [[5.381, 0.84, 12.095], [8.084, 5.656, 6.801], [2.458, 1.23, 7.997], [0.879, 1.497, 11.938], [4.244, 6.379, 10.153], [4.621, 7.228, 5.706], [2.551, 3.238, 9.99], [8.967, 0.831, 7.385], [3.726, 8.472, 11.898], [6.027, 8.197, 10.746], [3.04, 3.389, 11.516], [7.81, 8.662, 7.002], [7.625, 8.585, 8.636], [8.617, 6.881, 10.936], [2.425, 4.509, 13.956], [6.657, 9.262, 9.744], [8.011, 5.58, 8.429], [2.859, 3.557, 5.968], [8.404, 7.239, 6.474], [8.932, 7.278, 12.478], [5.014, 1.647, 7.444], [6.388, 9.267, 18.608], [10.06, 2.383, 11.648], [6.356, 9.006, 6.37], [0.539, 3.223, 8.166], [4.599, 8.04, 8.169], [5.833, 2.243, 11.416], [9.079, 4.43, 10.53], [5.196, 6.385, 12.58], [5.016, 5.669, 6.12], [3.93, 6.607, 8.596], [7.458, 10.326, 10.684], [1.238, 7.376, 9.434], [2.489, 4.694, 12.283], [9.648, 1.973, 6.437], [4.716, 5.544, 7.698], [1.246, 0.797, 10.503], [10.43, 6.488, 9.153], [6.643, 5.344, 6.036], [5.637, 10.237, 8.959], [2.336, 6.854, 8.353], [2.965, 3.714, 7.579], [6.07, 1.26, 8.591], [7.249, 2.975, 11.836], [4.836, 7.292, 11.362], [10.417, 3.417, 6.647], [4.815, 8.59, 6.64], [8.487, 10.173, 11.909], [9.85, 0.458, 8.68], [9.848, 9.826, 11.115], [8.313, 0.848, 12.976], [2.3, 2.17, 12.284], [1.71, 7.066, 10.922], [3.967, 4.629, 5.373], [7.546, 1.38, 7.943], [0.984, 8.976, 9.245], [8.012, 1.206, 14.571], [3.644, 0.997, 6.855], [3.87, 9.921, 6.425], [9.304, 4.615, 6.416], [4.652, 3.326, 11.748], [1.226, 3.705, 5.664], [9.031, 5.841, 9.72], [8.862, 3.474, 11.836], [8.76, 9.914, 6.597], [3.258, 1.998, 5.608], [0.222, 10.255, 9.814], [5.461, 9.009, 14.278], [5.89, 2.236, 9.82], [8.96, 4.156, 13.282], [8.261, 8.802, 12.758], [2.073, 2.758, 8.532], [3.044, 8.588, 18.274], [2.969, 10.048, 22.201], [7.192, 5.964, 17.098], [8.203, 8.649, 20.414], [1.217, 8.934, 22.486], [1.279, 8.507, 20.327], [7.966, 1.484, 19.07], [6.567, 4.256, 18.55], [5.114, 4.719, 16.595], [1.284, 3.229, 20.254], [4.646, 3.542, 20.333], [3.009, 3.406, 18.126], [3.058, 2.326, 19.864], [3.081, 7.343, 19.919], [-0.071, 10.976, 19.264], [9.968, 1.021, 23.589], [8.216, 5.119, 24.015], [4.715, 5.118, 24.022], [0.428, 5.092, 16.447], [8.219, 2.313, 23.964], [1.22, 10.373, 24.013], [4.587, 8.776, 20.348], [5.525, 6.842, 18.014], [0.437, 5.798, 19.55], [9.967, 10.049, 22.2], [8.216, 10.371, 24.015], [4.717, 7.561, 23.965], [2.969, 6.268, 23.591], [9.964, 2.271, 22.004], [2.969, 1.018, 23.592], [1.214, 7.562, 23.958], [8.32, 3.582, 20.461], [1.213, 2.314, 23.962], [9.794, 2.302, 19.762], [9.77, 7.345, 19.848], [7.886, 10.223, 15.265], [6.468, 1.019, 23.591], [2.97, 4.799, 22.2], [8.216, 3.683, 22.489], [5.067, 1.566, 18.775], [6.463, 4.8, 22.202], [2.969, 2.272, 22.009], [4.718, 10.37, 24.018], [1.149, 4.572, 18.19], [6.462, 7.522, 22.009], [8.057, 4.659, 15.85], [6.465, 10.05, 22.199], [4.378, 10.185, 16.687], [9.967, 7.521, 22.005], [8.216, 8.934, 22.489], [6.466, 6.268, 23.593], [1.262, 9.712, 18.602], [4.755, 6.216, 20.22], [7.281, 8.211, 14.722], [3.764, 3.837, 14.492], [4.578, 10.101, 18.607], [1.22, 5.12, 24.015], [2.968, 7.522, 22.008], [4.721, 2.312, 23.967], [6.083, 6.736, 15.396], [8.219, 7.56, 23.959], [4.616, 4.92, 18.559], [6.424, 7.623, 19.818], [9.968, 4.797, 22.2], [4.717, 8.932, 22.49], [1.219, 3.683, 22.488], [9.968, 6.268, 23.588], [10.256, 8.402, 18.251], [6.622, 2.723, 19.791], [2.748, 10.96, 19.358], [4.716, 3.682, 22.492], [6.466, 2.274, 22.007], [6.299, 4.713, 13.93], [8.487, 10.0, 17.716], [1.088, 10.282, 16.584], [2.44, 8.879, 14.07], [-0.224, 3.121, 18.077], [8.065, 7.742, 16.474], [1.902, 7.386, 12.805], [1.581, 0.109, 14.753], [1.102, 3.664, 14.317], [4.621, 2.174, 16.161], [6.642, 2.066, 14.73], [0.568, 0.464, 13.157], [7.987, 6.611, 13.592], [2.824, 5.999, 18.356], [3.918, 7.482, 16.127], [10.443, 7.35, 13.005], [9.819, 3.953, 15.216], [3.389, 0.867, 14.315], [2.391, 6.156, 14.284], [8.023, 6.547, 18.986], [4.304, 10.024, 13.141], [9.295, 1.975, 15.239]]}, "run_times": ["melt and quench of 2 cells with the learned potential PET-MAD, 64 runs (166 atoms): 2,729 to 7,114 s each on 4 vCPUs (AMD EPYC, Intel Xeon).", "r²SCAN relaxation, 127 runs (166 atoms): 375 to 3,554 s each on 16 vCPUs (AMD EPYC, Intel Xeon).", "HSE06 single point, 3 runs (166 atoms): 745 to 1,917 s each on 16 vCPUs (AMD EPYC, Intel Xeon)."]}